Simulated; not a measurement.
{"formula": "Na3PO4", "space_group": "P-42_1c", "property": "band gap", "method": {"name": "HSE06, without phonons or spin–orbit coupling, but for the values that name the coupling", "program": "dft"}, "notes": ["Coordinates of k are in the reciprocal axes of the conventional cell."], "structure": {"cell": {"a": 10.798, "c": 6.703}, "sites": [["Na", "2a", 0, 0, 0], ["Na", "2b", 0, 0, 0.5], ["Na", "4d", 0, 0.5, 0.0525], ["Na", "8e", 0.0352, 0.2569, 0.311], ["Na", "8e", 0.2159, 0.7601, 0.042], ["P", "8e", 0.0148, 0.7358, 0.7714], ["O", "8e", 0.0141, 0.2086, 0.9774], ["O", "8e", 0.0812, 0.8331, 0.6391], ["O", "8e", 0.1038, 0.6241, 0.7981], ["O", "8e", 0.1059, 0.3088, 0.6692]], "relaxed_in": "r²SCAN", "starting_structure": "a calculated one from the Materials Project"}, "values": {"band_gap_eV": 6.18, "gap_type": "direct", "valence_top_at": "Γ", "conduction_bottom_at": "Γ", "least_direct_gap_eV": 6.18, "band_gap_with_spin_orbit_eV": 6.18}, "ground_state": {"method": "r²SCAN", "program": "dft", "energy_above_hull_meV_per_atom": 0, "band_gap_eV": 5.08, "magnetic_order": "none"}, "notes_on_the_results": {"notes": ["The valence bands are as high at a point near k = (0, 0, 0.42), to within 0.01 eV.", "Spin–orbit coupling doesn't change the gap in r²SCAN on this structure, and so is taken not to change HSE06's."], "on_the_method": {"known_error": "In our tests on 19 crystals other than halides to which it gave over 6 eV, HSE06 missed the measured gap, mostly an edge of absorption, by 0.65 eV on average, and was usually too narrow."}}, "run_times": {"this_property": ["HSE06 single point with band energies (64 atoms, 8 k-points, bands at 4 k-points): 62 s on 32 vCPUs (AMD EPYC).", "r²SCAN+SOC single point with band energies (64 atoms, 16 k-points, with a search for the band edges over many further k-points): 6.1 min on 16 vCPUs (AMD EPYC).", "Together these used 2.2 vCPU-hours.", "Of these, the runs added for a study of the band edges with spin–orbit coupling (methods run: r²SCAN+SOC) used 97 vCPU-minutes.", "A calculation may also rest on runs that weren't added for it."]}}